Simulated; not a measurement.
{"formula": "Ba2CaUO6", "space_group": "P2_1/c", "property": "surface energy and band edges", "of": {"face": "(1 0 -1)", "termination": "O, with O at 0.28 Å beneath it as cut"}, "method": {"name": "r²SCAN on a slab, with HSE06 for the band edges that are marked so", "program": "dft", "known_error": "In our tests on ten faces, ionisation energies were on average 0.4 eV off in HSE06 and 0.8 in r²SCAN, and up to 1.1 and 1.7 too low (MgO), and seven faces' affinities 0.3 and 0.4 eV off on average, and up to 0.9 and 1.2; the surface energy is untested."}, "notes": ["The band edges are the crystal's own, and leave out the face's states in the gap.", "The cut isn't flat, but goes round some atoms.", "The cut breaks 15.1 Ba–O (2.69 to 3.16 Å) and 7.5 Ca–O (2.33 Å) bonds per nm², for the two new faces together.", "The slab is bare and stoichiometric. A learned potential (PET-OMat) chose its cut and starting positions, from which r²SCAN relaxed it, with its middle held. A reconstruction may have been missed.", "The remaining notes are on the crystal's structure and ground state.", "Where empty 5f levels set the gap, that in r²SCAN can be far narrower than a hybrid functional's, and we haven't tested it against measurement.", "With spin–orbit coupling a gap in r²SCAN is usually too narrow, so it needn't be nearer the real one than the gap without."], "values": {"surface_energy_J_per_m2": 1.08, "ionisation_energy_eV": 5.79, "electron_affinity_eV": 3.34, "ionisation_energy_hse06_eV": 6.57, "electron_affinity_hse06_eV": 2.44, "gap_at_face_eV": 1.69, "filled_surface_states_above_valence_top_eV": 0.76, "tensile_surface_stress_averaged_over_directions_N_per_m": -0.3, "outer_atoms_move_out_from_slab_middle_A": {"O": -0.36}}, "structure": {"cell": {"a": 6.17, "b": 6.131, "c": 10.623, "beta": 125.37}, "sites": [["Ba", "4e", 0.2552, 0.0179, 0.7496], ["Ca", "2a", 0, 0, 0], ["U", "2d", 0.5, 0, 0.5], ["O", "4e", 0.1937, 0.012, 0.2649], ["O", "4e", 0.2792, 0.7141, 0.0367], ["O", "4e", 0.3271, 0.2402, 0.0396]], "relaxed_in": "r²SCAN", "starting_structure": "a calculated one from the Materials Project", "slab": {"atoms": 60, "thickness_A": 18.5, "surface_cell": {"a": 6.13, "b": 8.66, "gamma": 90.0}}}, "ground_state": {"method": "r²SCAN", "program": "dft", "energy_above_hull_meV_per_atom": 0, "magnetic_order": "none"}, "notes_on_the_results": {"notes": ["The band edges in HSE06 rest on its gap for the crystal, of 4.13 eV. Spin–orbit coupling, which is left out, may narrow this gap, as it does those of UO₃'s forms by 0.4 to 1.0 eV (Wei et al., 2025). Without it, HSE06's gaps for four of those are 0.3 to 1.3 eV wider than the measured ones.", "The values leave out spin–orbit coupling, which takes the crystal's gap from 2.45 to 2.15 eV, and can move both band edges."]}, "run_times": {"this_property": ["The learned potential PET-OMat, first guess at the structure, which DFT may not use (20 atoms): 8 s on 4 vCPUs (Intel Xeon).", "The learned potential PET-OMat, screening and relaxations of candidate slabs, 3 runs (at most 128 atoms): from 2.2 min (1 face) to 16 min (14 faces) on 16 vCPUs (AMD EPYC), summing to 20 min.", "r²SCAN single point, 7 runs (cell with vacuum): from 25 s (40 atoms, 12 k-points) to 53 s (60 atoms, 16 k-points) on 16 vCPUs (AMD EPYC), summing to 4.4 min.", "r²SCAN single point, 6 runs: from 14 s (20 atoms, 48 k-points) to 37 s (40 atoms, 4 k-points, cell with vacuum) on 4 vCPUs (AMD EPYC), summing to 2.5 min.", "r²SCAN relaxation in a fixed cell, 2 runs (40 atoms, cell with vacuum): 62 s (6 k-points, 6 steps) and 85 s (9 k-points, 7 steps) on 4 vCPUs (Intel Xeon 6975P-C).", "r²SCAN relaxation in a fixed cell, 4 runs (cell with vacuum): from 22 s (40 atoms, 6 k-points, 5 steps) to 67 s (60 atoms, 6 k-points, 8 steps) on 16 vCPUs (AMD EPYC), summing to 3.2 min.", "r²SCAN single point with band energies, 3 runs (60 atoms, cell with vacuum): from 75 s (12 k-points, bands at 16 k-points) to 84 s (16 k-points, bands at 20 k-points) on 16 vCPUs (AMD EPYC), summing to 4.0 min.", "r²SCAN single point with band energies, 2 runs (20 atoms, bands at 1 k-point): 16 s (36 k-points) and 16 s (24 k-points) on 4 vCPUs (AMD EPYC).", "HSE06 single point with band energies (20 atoms, 36 k-points, bands at 4 k-points): 3.5 min on 16 vCPUs (AMD EPYC).", "HSE06 single point, 3 runs (40 atoms, 4 k-points, cell with vacuum): 11 to 19 min each on 16 vCPUs (AMD EPYC), summing to 41 min.", "Together these used 21 vCPU-hours.", "These runs were for 3 cuts of its faces together."]}}